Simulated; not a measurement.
{"formula": "C7H5KOS", "space_group": "C2/c", "property": "orbital make-up of the electronic states", "method": {"name": "r²SCAN+rVV10, with Löwdin's projections of the states", "program": "our DFT code", "known_error": "In our tests on 61 crystals, our DFT code and VASP agreed within 0.05 eV on a centre and 1 point on a share nine times in ten, but another choice of orbitals often changes a share by 10 to 60% of itself, and typically moves a centre by 0.1 eV, or by 0.3 for an early metal's d and 0.7 for a metal's p."}, "notes": ["Our DFT code projects the states on free atoms' orbitals, made orthogonal by Löwdin's method, and our own script averages over energy, so counts and shares are approximate.", "A shell's centre is the mean energy of the middle 80% of its filled states, over all its element's atoms, and its marks are the means around their 10% and 90% points. Its count includes its share of the bonds, so a formally empty shell has one too.", "What a shell has below the lowest energy that is counted, as in the 2s bands of N, O and F, is left out, so its count can be short.", "Energies are from the valence-band top, and states are counted down to −12 eV, or −17 for K 3p. A shell may have gaps between its marks, so its centre is a mean and needn't be a level. Weight in a distant band can pull a mark far out, and the centre too.", "The shares of the highest filled and the lowest empty state are means over any states that are degenerate with them. Those within 0.3 eV can differ, since a flatter band nearby can outweigh that state.", "The rest of the states lies in shells that aren't named, such as most elements' outer s, or in no orbital, as between the atoms. Most metals' empty p shells aren't projected on, so their neighbours' counts and shares take in part of that weight.", "The remaining notes are on the crystal's structure and ground state.", "The gap in r²SCAN+rVV10 is typically 20 to 30% too narrow, by our tests."], "values": {"filled_shells": {"K 3p": {"electrons_per_atom": 6.0, "centre_eV": -12.28, "lower_mark_eV": -12.4, "upper_mark_eV": -12.2}, "H 1s": {"electrons_per_atom": 0.7, "centre_eV": -5.98, "lower_mark_eV": -10.0, "upper_mark_eV": -3.3}, "C 2p": {"electrons_per_atom": 2.8, "centre_eV": -4.87, "lower_mark_eV": -9.6, "upper_mark_eV": -1.3}, "O 2p": {"electrons_per_atom": 4.6, "centre_eV": -3.54, "lower_mark_eV": -6.8, "upper_mark_eV": -0.7}, "S 3p": {"electrons_per_atom": 4.5, "centre_eV": -1.04, "lower_mark_eV": -5.0, "upper_mark_eV": -0.1}}, "shares_within_0.3_eV_of_the_valence_band_top_percent": {"S 3p": 81, "O 2p": 13, "C 2p": 3, "the rest": 3}, "shares_within_0.3_eV_of_the_conduction_band_bottom_percent": {"C 2p": 71, "O 2p": 13, "S 3p": 8, "the rest": 7}, "shares_of_the_highest_filled_state_percent": {"S 3p": 88, "O 2p": 7, "C 2p": 2, "the rest": 3}, "shares_of_the_lowest_empty_state_percent": {"C 2p": 73, "O 2p": 14, "S 3p": 8, "the rest": 6}}, "structure": {"cell": {"a": 30.821, "b": 4.013, "c": 11.699, "beta": 98.32}, "sites": [["K", "8f", 0.0409, 0.1399, 0.1361], ["H", "8f", 0.1144, 0.4316, 0.7409], ["H", "8f", 0.1514, 0.0906, 0.5675], ["H", "8f", 0.1844, 0.4027, 0.1803], ["H", "8f", 0.2228, 0.0669, 1.0094], ["H", "8f", 0.2395, 0.087, 0.3149], ["C", "8f", 0.0861, 0.4291, 0.4501], ["C", "8f", 0.1281, 0.3371, 0.4079], ["C", "8f", 0.1377, 0.4236, 0.2989], ["C", "8f", 0.1592, 0.1586, 0.4831], ["C", "8f", 0.1775, 0.3322, 0.2654], ["C", "8f", 0.199, 0.0702, 0.45], ["C", "8f", 0.2083, 0.1563, 0.3409], ["O", "8f", 0.0819, 0.3536, 0.551], ["S", "8f", 0.0451, 0.3681, 0.8594]], "relaxed_in": "r²SCAN+rVV10", "starting_structure": "a measured one from the Crystallography Open Database"}, "ground_state": {"method": "r²SCAN+rVV10", "program": "our DFT code", "energy_above_hull_meV_per_atom": 159, "magnetic_order": "none"}, "notes_on_the_results": {"notes": ["The highest energy at which K 3p holds most of the states is −12.12 eV, and the next band begins 1.20 eV above that.", "The remaining notes are on the crystal's structure and ground state.", "Its volume ends 5% smaller than in the measured structure from which it began. The calculation leaves out thermal and zero-point expansion."]}, "run_times": {"this_property": ["Our DFT code, r²SCAN+rVV10 single point with density of states (60 atoms, 147 k-points, 980-point k-mesh for the density of states): 17 min on 16 vCPUs (AMD EPYC)."]}}